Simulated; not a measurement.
{"formula": "TiOBr", "space_group": "Pmmn", "property": "phonon spectrum", "method": {"name": "harmonic phonons by finite displacements in r²SCAN+U+rVV10", "program": "The DFT code for the forces and phonopy 4.13 for the interpolation, with our own scripts for the force constants and sums", "known_error": "In our tests of r²SCAN on magnetic insulators, mostly with a U, the highest optical frequency at Γ, without any longitudinal shift, was typically 1% from the measured one and at worst 35% (17 crystals), and the entropy, which lacks the spins' part, up to 22% too low (4)."}, "notes": ["The force constants are from frozen waves at 8 distinct wavevectors, on a superlattice that is at least 7 Å across.", "In its magnetic state the force constants repeat in a cell 2 times the primitive one, in which modes are counted.", "The LO–TO splitting is from Born charges and ε∞ found by perturbation theory with PBEsol+U, on the crystal as relaxed in PBEsol+U, with a U of 4 eV on Ti, so the longitudinal modes and the highest frequency are less sure than the rest.", "The modes are counted in a larger cell than the crystal's primitive one, and each wave holds several of the crystal's own. So Γ, the zone's boundary and a wave that doubles the cell are here the larger cell's, and no frequency counts as the crystal's value at one of those.", "The sums over the modes are given whether or not the crystal survives to each temperature, and leave out anharmonicity, thermal expansion and the spins' part.", "An instability between the calculated wavevectors could be missed, as could a weak one to a uniform strain.", "The Debye temperature is that of a Debye spectrum with the same mean frequency, and can lie far from the usual one, which rests on the sound waves.", "Wavevectors q are in the reciprocal axes of the conventional cell.", "The remaining notes are on the crystal's structure and ground state.", "r²SCAN+U+rVV10 can choose the wrong magnetic order, or give one to a crystal that really has none.", "A U can give moments to a compound with one d electron that really has none, as it does the metal SrVO₃, and VO₂, whose ions really pair."], "caution": "Some of these results are doubtful; see the notes after them.", "values": {"has_imaginary_modes": false, "highest_frequency_cm-1": 748, "dispersion_in_the_larger_cell_cm-1": {"(ζ, 0, 0)": {"ζ = 0": [0, 0, 0, 41, 41, 57, 71, 102, 118, 118, 141, 146, 146, 169, 174, 195, 214, 224, 225, 242, 249, 281, 281, 320, 347, 348, 386, 410, 412, 416, 417, 419, 466, 493, 494, 578], "ζ = 1/8*": [29, 33, 41, 44, 55, 57, 81, 107, 108, 115, 134, 136, 145, 151, 190, 205, 212, 217, 233, 234, 259, 269, 288, 313, 349, 365, 372, 408, 415, 417, 422, 424, 451, 461, 525, 571], "ζ = 1/4": [42, 42, 49, 49, 68, 68, 95, 95, 112, 112, 133, 133, 134, 134, 203, 203, 221, 221, 222, 222, 276, 276, 291, 291, 357, 357, 396, 396, 422, 422, 426, 426, 435, 435, 553, 553]}, "(0, ζ, 0)": {"ζ = 0": [0, 0, 0, 41, 41, 57, 79, 102, 118, 118, 141, 146, 146, 169, 174, 192, 214, 224, 225, 242, 249, 260, 281, 281, 320, 347, 348, 386, 410, 416, 419, 466, 493, 494, 578, 703], "ζ = 1/4*": [37, 62, 65, 65, 70, 74, 98, 119, 121, 128, 144, 144, 205, 215, 217, 232, 236, 238, 240, 242, 280, 319, 320, 322, 326, 329, 334, 368, 377, 381, 390, 403, 613, 614, 649, 743], "ζ = 1/2": [82, 82, 86, 86, 88, 88, 107, 107, 129, 129, 148, 148, 223, 223, 238, 238, 238, 238, 257, 257, 306, 306, 315, 315, 329, 329, 337, 337, 410, 410, 418, 418, 694, 694, 728, 728]}, "(0, 0, ζ)": {"ζ = 0": [0, 0, 0, 41, 41, 57, 71, 102, 118, 118, 141, 146, 146, 169, 174, 192, 214, 224, 225, 242, 255, 260, 281, 281, 320, 347, 348, 386, 410, 412, 416, 419, 493, 494, 517, 578], "ζ = 1/4*": [15, 17, 26, 41, 41, 53, 73, 99, 120, 121, 137, 143, 143, 169, 174, 193, 214, 225, 226, 241, 256, 260, 280, 281, 320, 347, 349, 386, 410, 412, 416, 420, 493, 494, 519, 578], "ζ = 1/2": [23, 25, 38, 41, 41, 48, 74, 97, 123, 123, 133, 140, 140, 169, 174, 194, 214, 226, 227, 241, 257, 260, 280, 280, 319, 348, 349, 387, 410, 412, 417, 420, 493, 493, 521, 578]}}, "density_of_states": {"bin_width_cm-1": 40, "percent_of_modes": [1, 11, 11, 11, 2, 11, 10, 9, 8, 8, 5, 1, 1, 1, 2, 2, 2, 3, 1]}, "mean_frequency_cm-1": 267, "mean_frequency_by_element_cm-1": {"Ti": 261, "O": 420, "Br": 120}, "debye_temperature_of_the_mean_frequency_K": 513, "widest_gap_cm-1": 0, "zero_point_energy_meV_per_atom": 49.7, "vibrational_free_energy_meV_per_atom": {"50 K": 49, "100 K": 46, "200 K": 32, "298 K": 9, "600 K": -102, "1000 K": -306}, "vibrational_entropy_J_per_K_mol_atoms": {"50 K": 3.0, "100 K": 8.5, "200 K": 18.7, "298 K": 26.6, "600 K": 42.5, "1000 K": 54.9}, "isochoric_heat_capacity_J_per_K_mol_atoms": {"50 K": 5.2, "100 K": 11.1, "200 K": 18.2, "298 K": 21.1, "600 K": 23.8, "1000 K": 24.5}, "isochoric_specific_heat_at_298_K_J_per_g_K": 0.441, "mean_on_site_force_constant_N_per_m": {"Ti": 228, "O": 190, "Br": 88}, "rms_displacement_along_one_axis_at_298_K_Å": null, "rms_displacement_along_one_axis_at_0_K_Å": null, "rms_displacement_by_axis_at_298_K_Å": null}, "structure": {"origin_choice": 2, "cell": {"a": 3.522, "b": 3.777, "c": 8.504}, "sites": [["Ti", "2a", 0.25, 0.25, 0.1107], ["O", "2b", 0.25, 0.75, 0.0495], ["Br", "2b", 0.25, 0.75, 0.6705]], "relaxed_in": "r²SCAN+U+rVV10 (U = 1.4 eV on Ti)", "starting_structure": "a measured one from the Crystallography Open Database"}, "ground_state": {"method": "r²SCAN+U+rVV10", "program": "dft", "energy_above_hull_meV_per_atom": 0, "magnetic_order": "antiferromagnetic"}, "notes_on_the_results": {"notes": ["No mode is imaginary at the wavevectors that were calculated. Between them the interpolation dips to 19i cm⁻¹ in a few modes, which is probably its own error. Calculated directly at q = (0, 1/8, 0), where it gave 18i, the lowest mode is 22 cm⁻¹.", "At Γ the optical modes are at 41, 41, 57, 71, 102, 118, 118, 141, 146, 146, 169, 174, 192, 214, 224, 225, 242, 249, 260, 281, 281, 320, 347, 348, 386, 410, 412, 416, 419, 466, 493, 494 and 578 cm⁻¹. That is without the field of a longitudinal wave, with which the highest is 703 cm⁻¹.", "On the zone's boundary, where a wave doubles the cell, the lowest mode at each point is 23 cm⁻¹ at q = (0, 0, 1/2), 42 cm⁻¹ at q = (1/4, 0, 0), 42 cm⁻¹ at q = (1/4, 0, 1/2), 81 cm⁻¹ at q = (0, 1/2, 1/2), 82 cm⁻¹ at q = (0, 1/2, 0), 84 cm⁻¹ at q = (1/4, 1/2, 1/2) and 84 cm⁻¹ at q = (1/4, 1/2, 0). The softest has 47% of its kinetic energy on Br, 40% on Ti and 13% on O, and moves the atoms mostly along b.", "The spectrum has no gap wider than 6 cm⁻¹.", "The displacements are unsettled and may be far off, and the sums at 50 to 200 K are less sure than the rest, since they rest on the longest waves, which the interpolation makes too soft.", "The forces are those of its calculated antiferromagnetic order at 0 K.", "The dispersion's lines are in the reciprocal axes of the conventional cell, and run from Γ up to the wave that doubles the cell in which modes are counted, so each point also has the modes that are folded onto it. A point with * is interpolated, which is least sure for the lowest branches, and can make a real mode imaginary. At ζ = 0 the longitudinal modes have their shift for that direction. On a superlattice under 10 Å across, a low mode with * can be off by half or more, as one was in our test of HfVGe. The moments make some equivalent directions unlike. Each line is only one of those, and its indices don't say which. Here the interpolation may well make the lowest modes too soft.", "The remaining notes are on the crystal's structure and ground state.", "The crystal's relaxation began in space group P2_1/m with 12 atoms in the primitive cell, and ended within 0.03 Å of the higher symmetry of space group Pmmn."]}, "run_times": {"this_property": ["r²SCAN+U+rVV10 single point, 182 runs (spin-polarised): from 13 s (12 atoms, 128 k-points) to 11 min (96 atoms, 18 k-points) on 16 vCPUs, summing to 5.4 h.", "PBEsol+U single point, 4 runs (12 atoms, spin-polarised): from 8 s (24 k-points, light settings) to 14 s (40 k-points) on 4 vCPUs (Intel Xeon), summing to 43 s.", "PBEsol+U search for the lowest filling of the orbitals, 2 runs (12 atoms, 12 k-points, spin-polarised, light settings): 5 to 37 s each on 4 vCPUs (Intel Xeon).", "PBEsol+U relaxation, 2 runs (12 atoms, spin-polarised): 16 s (168 k-points, 2 steps) and 34 s (40 k-points, 8 steps) on 16 vCPUs (Intel Xeon).", "PBEsol+U single point with band energies, 3 runs (12 atoms, 168 k-points, spin-polarised): from 13 s (bands at 51 k-points) to 25 s (bands at 155 k-points) on 16 vCPUs (Intel Xeon), summing to 54 s.", "PBEsol+U DFPT permittivity and Born charges with their ground state (12 atoms, 64 k-points, 64-point k-mesh for the field's response in a reduced basis, 240-point k-mesh for the sum of the electric susceptibility, spin-polarised): 4.5 min on 16 vCPUs (Intel Xeon).", "phonopy, phonon spectrum and thermal properties from given force constants (12 atoms): 13 s on 4 vCPUs (Intel Xeon).", "phonopy, phonon density of states from given force constants (12 atoms): 2 s on 4 vCPUs (AMD EPYC).", "phonopy, phonon dispersion from given force constants (12 atoms): 1 s on 4 vCPUs (AMD EPYC).", "Together these used 88 vCPU-hours."]}}